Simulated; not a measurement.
{"material": "amorphous P₀.₇Si₀.₃O₂.₃₅ on Si₃Ge", "family": "amorphous insulators on silicon, germanium and other cubic channels", "design": {"channel": "Si3Ge", "host": "P", "guest": "Si", "share": 0.3, "nitrogen": 0}, "what": "one periodic stack of amorphous P₀.₇Si₀.₃O₂.₃₅ and Si₃Ge(001), with two interfaces", "formula": "Ge24O103P26Si75", "method": "A stack is periodic, with two abrupt interfaces on Si₃Ge(001), and has no native oxide, interlayer, hydrogen or fixed charge. The insulator has just enough extra anions to take the electrons of the faces' cut bonds. The channel is an unstrained, ordered cell of eight atoms, and not a random alloy. The insulator was melted and quenched between the faces by the learned potential PET-MAD, with every mass set to 25 u, under restraints that keep the channel whole, its back bonds free of anions, the anions apart and the film unpolarised. Then r²SCAN relaxed it for up to about eight steps at one k-point, with the channel's inner planes held, and lined up the two sides by the potentials at their atoms. The insulator's edges are medians over 5 cells of the glass alone, which PET-MAD quenched and r²SCAN relaxed. They are from PBE0 with 1/ε∞ of exact exchange, in one snapshot of PET-MAD's zero-point and 300 K vibrations. The channel's edges are HSE06's at r²SCAN's lattice, with the valence edge raised as spin–orbit coupling raises r²SCAN's. The code is our DFT code, but for the channel's lattice and spin–orbit shift and the glass's ε∞, which are VASP's.", "check_against_measurements": {"summary": "This method failed its check, against internal photoemission from one group on 12 channels and photoemission from seven groups on silicon. Between channels, a change in the insulator's conduction edge over the channel's valence edge was 0.68 eV off (root mean square), where 0.5 was allowed and predicting no change gives 0.70. A change of insulator was 0.69 eV off for electrons, against 0.64, and 0.87 for holes, against 0.92. Without silica, both were about twice as far off as predicting no change. Against internal photoemission, the conduction edges of insulators other than silica lay 0.5 eV too low on silicon, on average, and 0.5 eV too high on germanium. Barriers for holes were 0.7 eV too high on average, and Al₂O₃'s and HfO₂'s on silicon 0.9 to 2.3 eV too high. Nine of the alloy channels weren't compared, SiGe among them. The channel's gap, which the barrier for electrons subtracts, is unchecked, as are the density, the permittivity and the bonds.", "properties": {}}, "caveats": ["The potential feels no long-range field, and it sets where the ions near the interface end up, and so the interface's dipole. Melting eight pairs again in r²SCAN moved their mean barriers by up to 0.7 eV, and the standard errors leave that out.", "A stack has a gap if r²SCAN gives it over 0.3 eV at its one k-point. The others are averaged in, and the mean is unsound if they are the majority.", "By our own rule, a cell is partly crystallised if its cations' strongest Bragg peak is over half a perfect crystal's. Glassy ones have 0.15 to 0.4 of it, and some lie between.", "The hybrid's gaps of these glasses can miss those of real films by about 2 eV either way. Silica's is 9.9 eV against a measured 8.9 (Afanas'ev and Stesmans, 2000)."], "this_stack": {"electron_barrier_ev": 4.28, "hole_barrier_ev": 4.508, "r2scan_gap_at_one_k_point_ev": 1.06}, "mean_of_all_stacks": {"electron_barrier_ev": null, "hole_barrier_ev": null, "percent_with_a_gap": 40.0}, "partly_crystallised": false, "strongest_bragg_peak_of_the_cations": 0.259, "mean_atom_of_the_channel_faces": {"bonds_to_insulator_anions": 2.312, "bonds_to_insulator_cations": 0.0, "bonds_along_the_face": 0.0, "share_with_under_four_bonds": 0.0}, "largest_force_left_ev_angstrom": 0.395, "quench_ps": 13.8, "structure_from_learned_potential": {"lattice_angstrom": [[10.99, 0.0, 0.0], [0.0, 10.99, 0.0], [0.0, 0.0, 35.959]], "sites_fractional": [["Si", 0.9661, 0.9851, 0.3964], ["Si", 0.2969, 0.2635, 0.3874], ["Si", 0.0525, 0.5463, 0.3896], ["Si", 0.2392, 0.6728, 0.3973], ["Si", 0.5196, 0.0266, 0.3805], ["Si", 0.7368, 0.2214, 0.3787], ["Si", 0.4948, 0.4767, 0.3804], ["Si", 0.7775, 0.7705, 0.3802], ["Ge", 0.1266, 0.3697, 0.353], ["Si", 0.3801, 0.1292, 0.3424], ["Ge", 0.0877, 0.8907, 0.3421], ["Si", 0.3799, 0.6254, 0.3482], ["Ge", 0.6328, 0.3704, 0.3426], ["Si", 0.8876, 0.1158, 0.3449], ["Ge", 0.6247, 0.8735, 0.3455], ["Si", 0.8872, 0.6211, 0.3456], ["Si", 0.0047, 0.2517, 0.3083], ["Ge", 0.2499, 0.9984, 0.3069], ["Si", 0.9922, 0.7451, 0.3034], ["Ge", 0.2486, 0.498, 0.3088], ["Si", 0.5018, 0.2505, 0.3042], ["Ge", 0.7522, 0.0001, 0.3057], ["Si", 0.498, 0.75, 0.3074], ["Ge", 0.756, 0.5048, 0.3062], ["Si", 0.1236, 0.1264, 0.2674], ["Si", 0.3764, 0.3736, 0.2674], ["Si", 0.1236, 0.6264, 0.2674], ["Si", 0.3764, 0.8736, 0.2674], ["Si", 0.6236, 0.1264, 0.2674], ["Si", 0.8764, 0.3736, 0.2674], ["Si", 0.6236, 0.6264, 0.2674], ["Si", 0.8764, 0.8736, 0.2674], ["Si", 0.9986, 0.0014, 0.2301], ["Si", 0.2514, 0.2486, 0.2301], ["Si", 0.9986, 0.5014, 0.2301], ["Si", 0.2514, 0.7486, 0.2301], ["Si", 0.4986, 0.0014, 0.2301], ["Si", 0.7514, 0.2486, 0.2301], ["Si", 0.4986, 0.5014, 0.2301], ["Si", 0.7514, 0.7486, 0.2301], ["Ge", 0.1236, 0.3736, 0.1919], ["Si", 0.3764, 0.1264, 0.1919], ["Ge", 0.1236, 0.8736, 0.1919], ["Si", 0.3764, 0.6264, 0.1919], ["Ge", 0.6236, 0.3736, 0.1919], ["Si", 0.8764, 0.1264, 0.1919], ["Ge", 0.6236, 0.8736, 0.1919], ["Si", 0.8764, 0.6264, 0.1919], ["Si", 0.9986, 0.2486, 0.1528], ["Ge", 0.2514, 0.0014, 0.1528], ["Si", 0.9986, 0.7486, 0.1528], ["Ge", 0.2514, 0.5014, 0.1528], ["Si", 0.4986, 0.2486, 0.1528], ["Ge", 0.7514, 0.0014, 0.1528], ["Si", 0.4986, 0.7486, 0.1528], ["Ge", 0.7514, 0.5014, 0.1528], ["Si", 0.1236, 0.1264, 0.1146], ["Si", 0.3764, 0.3736, 0.1146], ["Si", 0.1236, 0.6264, 0.1146], ["Si", 0.3764, 0.8736, 0.1146], ["Si", 0.6236, 0.1264, 0.1146], ["Si", 0.8764, 0.3736, 0.1146], ["Si", 0.6236, 0.6264, 0.1146], ["Si", 0.8764, 0.8736, 0.1146], ["Si", 0.002, 0.9944, 0.0783], ["Si", 0.2521, 0.2496, 0.077], ["Si", 0.0012, 0.5032, 0.0753], ["Si", 0.2549, 0.7495, 0.0758], ["Si", 0.4968, 0.0029, 0.0785], ["Si", 0.7507, 0.2497, 0.0776], ["Si", 0.5018, 0.5057, 0.0765], ["Si", 0.756, 0.7444, 0.0775], ["Ge", 0.1142, 0.3628, 0.0379], ["Si", 0.3756, 0.1243, 0.0392], ["Ge", 0.1048, 0.8496, 0.0394], ["Si", 0.4247, 0.6709, 0.04], ["Ge", 0.6252, 0.3737, 0.0395], ["Si", 0.8654, 0.1123, 0.0426], ["Ge", 0.5935, 0.8434, 0.045], ["Si", 0.8868, 0.6331, 0.0361], ["Si", 0.0118, 0.1976, 0.0039], ["Ge", 0.2297, 0.9951, 0.007], ["Si", 0.9406, 0.7692, 0.9852], ["Ge", 0.2357, 0.4275, 0.9824], ["Si", 0.4775, 0.2728, 0.0031], ["Ge", 0.7368, 0.9747, 0.0063], ["Si", 0.5071, 0.6747, 0.9789], ["Ge", 0.7418, 0.5136, 0.0007], ["Si", 0.8948, 0.5437, 0.4638], ["O", 0.2975, 0.1823, 0.4263], ["O", 0.8151, 0.5779, 0.8965], ["O", 0.9469, 0.9348, 0.7201], ["O", 0.9, 0.9061, 0.8366], ["O", 0.7731, 0.4431, 0.9572], ["O", 0.7431, 0.5867, 0.5375], ["O", 0.1809, 0.7722, 0.8964], ["P", 0.0736, 0.905, 0.7142], ["O", 0.5688, 0.463, 0.5107], ["Si", 0.0933, 0.8146, 0.6328], ["O", 0.6555, 0.3785, 0.7755], ["O", 0.1093, 0.8433, 0.6766], ["O", 0.6312, 0.1699, 0.903], ["O", 0.1644, 0.6259, 0.4985], ["Si", 0.4128, 0.9044, 0.9421], ["O", 0.4299, 0.0978, 0.5617], ["O", 0.1756, 0.0103, 0.7212], ["O", 0.9298, 0.0783, 0.4318], ["O", 0.5687, 0.2126, 0.6045], ["O", 0.0599, 0.7997, 0.9591], ["O", 0.9714, 0.2492, 0.7345], ["O", 0.4697, 0.35, 0.4599], ["Si", 0.6612, 0.2623, 0.5726], ["O", 0.1189, 0.1048, 0.9919], ["P", 0.9171, 0.2156, 0.7695], ["O", 0.1926, 0.5422, 0.4133], ["O", 0.7895, 0.7752, 0.6066], ["O", 0.7941, 0.3359, 0.8918], ["O", 0.5764, 0.5359, 0.4145], ["P", 0.8264, 0.7105, 0.9126], ["O", 0.4291, 0.7815, 0.5904], ["P", 0.1793, 0.8827, 0.4482], ["O", 0.5381, 0.2217, 0.9635], ["O", 0.8221, 0.7501, 0.668], ["O", 0.6996, 0.0616, 0.9618], ["O", 0.1021, 0.6992, 0.3799], ["O", 0.958, 0.5218, 0.4243], ["O", 0.3936, 0.8364, 0.9029], ["O", 0.6825, 0.2499, 0.8332], ["P", 0.3583, 0.7416, 0.6272], ["O", 0.3873, 0.3838, 0.9931], ["O", 0.3821, 0.6213, 0.6413], ["O", 0.3945, 0.4104, 0.9086], ["O", 0.3465, 0.5053, 0.4963], ["O", 0.1792, 0.9911, 0.7914], ["O", 0.0963, 0.2914, 0.4754], ["O", 0.9508, 0.0418, 0.5544], ["O", 0.0997, 0.0624, 0.8483], ["O", 0.0014, 0.7005, 0.627], ["P", 0.8194, 0.147, 0.4495], ["P", 0.6325, 0.5211, 0.5466], ["O", 0.5569, 0.6777, 0.4697], ["O", 0.3492, 0.7019, 0.5302], ["O", 0.8707, 0.8727, 0.3977], ["P", 0.126, 0.1119, 0.8079], ["O", 0.1837, 0.3211, 0.9494], ["O", 0.3525, 0.1583, 0.6269], ["P", 0.3079, 0.7592, 0.8773], ["O", 0.5186, 0.9973, 0.6162], ["O", 0.0589, 0.2012, 0.8995], ["Si", 0.0507, 0.3015, 0.9327], ["Si", 0.7381, 0.2162, 0.8739], ["O", 0.7063, 0.7212, 0.4177], ["O", 0.495, 0.0245, 0.9326], ["O", 0.8775, 0.3227, 0.7992], ["P", 0.0568, 0.7199, 0.5054], ["P", 0.4474, 0.4032, 0.4962], ["O", 0.185, 0.0064, 0.5621], ["O", 0.1927, 0.2242, 0.8039], ["O", 0.3943, 0.8517, 0.6544], ["O", 0.9233, 0.4361, 0.4932], ["P", 0.8625, 0.6732, 0.6308], ["P", 0.481, 0.7381, 0.5508], ["O", 0.0387, 0.9328, 0.6121], ["P", 0.4557, 0.1232, 0.6045], ["O", 0.8621, 0.8926, 0.9884], ["O", 0.5248, 0.5987, 0.5638], ["P", 0.0697, 0.0274, 0.5808], ["O", 0.2632, 0.0849, 0.899], ["O", 0.7207, 0.7888, 0.9069], ["Si", 0.4728, 0.1745, 0.5254], ["P", 0.9832, 0.3068, 0.4957], ["O", 0.4378, 0.1081, 0.4874], ["P", 0.6393, 0.6255, 0.4423], ["O", 0.5236, 0.0111, 0.6884], ["O", 0.7762, 0.169, 0.7719], ["O", 0.9585, 0.2506, 0.9649], ["O", 0.224, 0.7746, 0.6168], ["O", 0.0964, 0.9416, 0.4199], ["O", 0.7999, 0.2249, 0.5807], ["P", 0.2715, 0.5821, 0.5262], ["O", 0.2638, 0.5528, 0.9505], ["O", 0.8285, 0.547, 0.6273], ["Si", 0.3695, 0.0773, 0.449], ["O", 0.3142, 0.786, 0.8382], ["O", 0.4984, 0.8181, 0.9676], ["O", 0.986, 0.2844, 0.5384], ["O", 0.2318, 0.5194, 0.5593], ["P", 0.7895, 0.9771, 0.8419], ["O", 0.2562, 0.7795, 0.4309], ["O", 0.6271, 0.1262, 0.3873], ["O", 0.7917, 0.2545, 0.421], ["O", 0.6152, 0.8308, 0.6501], ["O", 0.9872, 0.4274, 0.9196], ["O", 0.9476, 0.7633, 0.896], ["Si", 0.8403, 0.4475, 0.9175], ["P", 0.7556, 0.8545, 0.6436], ["O", 0.6159, 0.2057, 0.533], ["O", 0.9877, 0.1165, 0.7933], ["O", 0.4804, 0.5964, 0.9412], ["O", 0.8745, 0.2175, 0.4842], ["O", 0.8258, 0.0991, 0.8676], ["O", 0.7942, 0.9801, 0.6448], ["O", 0.0315, 0.7533, 0.5435], ["P", 0.7327, 0.2918, 0.7941], ["O", 0.7174, 0.0718, 0.4608], ["P", 0.5935, 0.1176, 0.9407], ["O", 0.3668, 0.9115, 0.7568], ["O", 0.292, 0.9397, 0.9641], ["O", 0.8622, 0.6834, 0.9545], ["P", 0.2382, 0.9333, 0.7549], ["O", 0.0413, 0.1585, 0.5995], ["Si", 0.0634, 0.8316, 0.9151], ["O", 0.1431, 0.824, 0.7457], ["O", 0.2658, 0.977, 0.4641], ["O", 0.1023, 0.8361, 0.4813], ["Si", 0.9334, 0.1856, 0.5684], ["P", 0.5128, 0.9342, 0.6563], ["O", 0.3934, 0.3753, 0.3915], ["O", 0.3398, 0.6212, 0.8872], ["O", 0.6458, 0.4102, 0.5732], ["O", 0.4057, 0.3099, 0.5266], ["P", 0.1342, 0.0837, 0.8902], ["O", 0.7486, 0.5492, 0.4587], ["O", 0.9507, 0.6707, 0.4811], ["O", 0.6436, 0.6406, 0.9908], ["O", 0.0589, 0.9782, 0.9093], ["P", 0.3702, 0.5337, 0.9209], ["O", 0.455, 0.0008, 0.4209]]}, "structure_after_r2scan": {"lattice_angstrom": [[10.99, 0.0, 0.0], [0.0, 10.99, 0.0], [0.0, 0.0, 35.959]], "sites_fractional": [["Si", 0.9671, 0.987, 0.3903], ["Si", 0.2977, 0.2583, 0.3855], ["Si", 0.0236, 0.5086, 0.3852], ["Si", 0.2274, 0.6843, 0.3899], ["Si", 0.5178, 0.0224, 0.3782], ["Si", 0.7271, 0.2202, 0.3795], ["Si", 0.4862, 0.4763, 0.3803], ["Si", 0.7785, 0.7721, 0.3804], ["Ge", 0.1241, 0.3526, 0.3512], ["Si", 0.3833, 0.1291, 0.3407], ["Ge", 0.0918, 0.895, 0.3403], ["Si", 0.3775, 0.6205, 0.3469], ["Ge", 0.6298, 0.3736, 0.3445], ["Si", 0.8749, 0.121, 0.3449], ["Ge", 0.6243, 0.8687, 0.3452], ["Si", 0.8922, 0.6284, 0.3457], ["Si", 0.9984, 0.2451, 0.3069], ["Ge", 0.2504, 0.0012, 0.3057], ["Si", 0.9949, 0.7493, 0.3022], ["Ge", 0.2456, 0.4941, 0.3085], ["Si", 0.5049, 0.2532, 0.3038], ["Ge", 0.7494, 0.9987, 0.3052], ["Si", 0.4959, 0.7471, 0.3067], ["Ge", 0.7574, 0.5057, 0.3069], ["Si", 0.1236, 0.1264, 0.2674], ["Si", 0.3764, 0.3736, 0.2674], ["Si", 0.1236, 0.6264, 0.2674], ["Si", 0.3764, 0.8736, 0.2674], ["Si", 0.6236, 0.1264, 0.2674], ["Si", 0.8764, 0.3736, 0.2674], ["Si", 0.6236, 0.6264, 0.2674], ["Si", 0.8764, 0.8736, 0.2674], ["Si", 0.9986, 0.0014, 0.2301], ["Si", 0.2514, 0.2486, 0.2301], ["Si", 0.9986, 0.5014, 0.2301], ["Si", 0.2514, 0.7486, 0.2301], ["Si", 0.4986, 0.0014, 0.2301], ["Si", 0.7514, 0.2486, 0.2301], ["Si", 0.4986, 0.5014, 0.2301], ["Si", 0.7514, 0.7486, 0.2301], ["Ge", 0.1236, 0.3736, 0.1919], ["Si", 0.3764, 0.1264, 0.1919], ["Ge", 0.1236, 0.8736, 0.1919], ["Si", 0.3764, 0.6264, 0.1919], ["Ge", 0.6236, 0.3736, 0.1919], ["Si", 0.8764, 0.1264, 0.1919], ["Ge", 0.6236, 0.8736, 0.1919], ["Si", 0.8764, 0.6264, 0.1919], ["Si", 0.9986, 0.2486, 0.1528], ["Ge", 0.2514, 0.0014, 0.1528], ["Si", 0.9986, 0.7486, 0.1528], ["Ge", 0.2514, 0.5014, 0.1528], ["Si", 0.4986, 0.2486, 0.1528], ["Ge", 0.7514, 0.0014, 0.1528], ["Si", 0.4986, 0.7486, 0.1528], ["Ge", 0.7514, 0.5014, 0.1528], ["Si", 0.1236, 0.1264, 0.1146], ["Si", 0.3764, 0.3736, 0.1146], ["Si", 0.1236, 0.6264, 0.1146], ["Si", 0.3764, 0.8736, 0.1146], ["Si", 0.6236, 0.1264, 0.1146], ["Si", 0.8764, 0.3736, 0.1146], ["Si", 0.6236, 0.6264, 0.1146], ["Si", 0.8764, 0.8736, 0.1146], ["Si", 0.0001, 0.994, 0.0782], ["Si", 0.2502, 0.2492, 0.0767], ["Si", 0.9998, 0.5029, 0.075], ["Si", 0.2515, 0.7522, 0.076], ["Si", 0.4962, 0.0028, 0.0785], ["Si", 0.7488, 0.2494, 0.0774], ["Si", 0.5003, 0.5054, 0.0769], ["Si", 0.755, 0.7441, 0.0773], ["Ge", 0.1066, 0.3568, 0.0372], ["Si", 0.3697, 0.118, 0.0392], ["Ge", 0.0968, 0.8446, 0.0389], ["Si", 0.4209, 0.671, 0.0411], ["Ge", 0.6171, 0.3689, 0.0395], ["Si", 0.8578, 0.1068, 0.0422], ["Ge", 0.5885, 0.8398, 0.0455], ["Si", 0.8783, 0.6261, 0.0353], ["Si", 0.0039, 0.1908, 0.0035], ["Ge", 0.2206, 0.9904, 0.0078], ["Si", 0.9277, 0.7567, 0.9849], ["Ge", 0.223, 0.4117, 0.9804], ["Si", 0.4683, 0.2673, 0.0042], ["Ge", 0.7304, 0.9655, 0.0056], ["Si", 0.4966, 0.6726, 0.9797], ["Ge", 0.7316, 0.5069, 0.0004], ["Si", 0.8847, 0.522, 0.46], ["O", 0.295, 0.1762, 0.4244], ["O", 0.7974, 0.5647, 0.8962], ["O", 0.9083, 0.9337, 0.71], ["O", 0.8564, 0.894, 0.8343], ["O", 0.7619, 0.4312, 0.9573], ["O", 0.7334, 0.5711, 0.5399], ["O", 0.1658, 0.7704, 0.8945], ["P", 0.0356, 0.9017, 0.7086], ["O", 0.5577, 0.4598, 0.5103], ["Si", 0.061, 0.7958, 0.63], ["O", 0.604, 0.3726, 0.7783], ["O", 0.0788, 0.8287, 0.6735], ["O", 0.6058, 0.1603, 0.9036], ["O", 0.1658, 0.6171, 0.4919], ["Si", 0.3964, 0.8975, 0.9434], ["O", 0.4146, 0.0913, 0.5576], ["O", 0.1368, 0.0081, 0.7142], ["O", 0.9399, 0.0815, 0.4273], ["O", 0.5585, 0.1897, 0.6022], ["O", 0.047, 0.7815, 0.9581], ["O", 0.9383, 0.2491, 0.7382], ["O", 0.4827, 0.3404, 0.4568], ["Si", 0.6495, 0.2469, 0.5712], ["O", 0.1117, 0.0995, 0.9912], ["P", 0.8762, 0.2198, 0.7724], ["O", 0.1451, 0.5705, 0.4046], ["O", 0.7509, 0.7605, 0.6045], ["O", 0.7716, 0.3243, 0.8915], ["O", 0.5652, 0.5413, 0.414], ["P", 0.8105, 0.6974, 0.912], ["O", 0.3915, 0.7605, 0.5874], ["P", 0.1752, 0.8752, 0.4447], ["O", 0.5363, 0.2163, 0.9659], ["O", 0.7877, 0.7474, 0.6659], ["O", 0.6848, 0.0441, 0.9598], ["O", 0.134, 0.7604, 0.3662], ["O", 0.9337, 0.4757, 0.4204], ["O", 0.3804, 0.8271, 0.9044], ["O", 0.6459, 0.2415, 0.8349], ["P", 0.3259, 0.7215, 0.6249], ["O", 0.3761, 0.3736, 0.9916], ["O", 0.3558, 0.6048, 0.6406], ["O", 0.3888, 0.4079, 0.9093], ["O", 0.3417, 0.4908, 0.4892], ["O", 0.133, 0.0095, 0.7843], ["O", 0.0952, 0.2923, 0.4764], ["O", 0.9417, 0.0338, 0.5509], ["O", 0.0718, 0.0394, 0.847], ["O", 0.9635, 0.6864, 0.6248], ["P", 0.8255, 0.1347, 0.4471], ["P", 0.62, 0.5089, 0.5475], ["O", 0.5577, 0.681, 0.4695], ["O", 0.3523, 0.6854, 0.5239], ["O", 0.8719, 0.8735, 0.3969], ["P", 0.0845, 0.1143, 0.8097], ["O", 0.1713, 0.3094, 0.9458], ["O", 0.3332, 0.1637, 0.6211], ["P", 0.2954, 0.7539, 0.8775], ["O", 0.4796, 0.9828, 0.6129], ["O", 0.0392, 0.1868, 0.8976], ["Si", 0.0362, 0.2884, 0.9308], ["Si", 0.7103, 0.2064, 0.8743], ["O", 0.71, 0.7159, 0.4172], ["O", 0.4689, 0.0247, 0.9357], ["O", 0.831, 0.3288, 0.8001], ["P", 0.0519, 0.7043, 0.4984], ["P", 0.4463, 0.3928, 0.4921], ["O", 0.1726, 0.988, 0.5634], ["O", 0.15, 0.2281, 0.8106], ["O", 0.357, 0.8372, 0.6507], ["O", 0.9091, 0.4222, 0.4924], ["P", 0.8246, 0.6622, 0.6301], ["P", 0.4686, 0.7245, 0.5511], ["O", 0.0104, 0.9136, 0.6081], ["P", 0.4351, 0.1156, 0.6006], ["O", 0.8544, 0.8847, 0.9864], ["O", 0.5132, 0.5868, 0.5652], ["P", 0.0536, 0.0124, 0.5794], ["O", 0.2378, 0.0618, 0.8966], ["O", 0.7057, 0.7766, 0.9057], ["Si", 0.466, 0.1638, 0.5216], ["P", 0.9787, 0.2977, 0.4954], ["O", 0.4375, 0.0969, 0.4834], ["P", 0.6358, 0.6254, 0.4416], ["O", 0.4802, 0.0003, 0.685], ["O", 0.7368, 0.1709, 0.7725], ["O", 0.9479, 0.2387, 0.9641], ["O", 0.1896, 0.7472, 0.615], ["O", 0.0984, 0.9382, 0.4163], ["O", 0.7896, 0.2148, 0.5789], ["P", 0.2698, 0.5694, 0.5195], ["O", 0.2471, 0.5422, 0.9503], ["O", 0.7891, 0.5361, 0.6284], ["Si", 0.3641, 0.0659, 0.4459], ["O", 0.3068, 0.7813, 0.8385], ["O", 0.4886, 0.8163, 0.9683], ["O", 0.9792, 0.2758, 0.5383], ["O", 0.2306, 0.5063, 0.5527], ["P", 0.7478, 0.9591, 0.8466], ["O", 0.2522, 0.7698, 0.4288], ["O", 0.6178, 0.1253, 0.3889], ["O", 0.7857, 0.2471, 0.4219], ["O", 0.5785, 0.8208, 0.6478], ["O", 0.9703, 0.4123, 0.9171], ["O", 0.9323, 0.7476, 0.8948], ["Si", 0.8237, 0.4344, 0.9169], ["P", 0.7184, 0.8461, 0.6401], ["O", 0.6081, 0.1935, 0.5308], ["O", 0.9435, 0.1243, 0.7986], ["O", 0.4607, 0.5989, 0.942], ["O", 0.8794, 0.2003, 0.4832], ["O", 0.7958, 0.0887, 0.8668], ["O", 0.7529, 0.9728, 0.6379], ["O", 0.0199, 0.7297, 0.5366], ["P", 0.6873, 0.2895, 0.7958], ["O", 0.73, 0.05, 0.4575], ["P", 0.5772, 0.1083, 0.9421], ["O", 0.3221, 0.9191, 0.7536], ["O", 0.2733, 0.9249, 0.9649], ["O", 0.8463, 0.6729, 0.9538], ["P", 0.1936, 0.941, 0.7506], ["O", 0.0267, 0.1419, 0.599], ["Si", 0.0458, 0.8172, 0.9146], ["O", 0.0981, 0.8303, 0.7432], ["O", 0.2613, 0.9676, 0.4625], ["O", 0.0922, 0.826, 0.4766], ["Si", 0.9236, 0.1753, 0.567], ["P", 0.4733, 0.9219, 0.6532], ["O", 0.3791, 0.381, 0.393], ["O", 0.3217, 0.6151, 0.8876], ["O", 0.6259, 0.3936, 0.5725], ["O", 0.3988, 0.299, 0.5214], ["P", 0.108, 0.0653, 0.8891], ["O", 0.7397, 0.5415, 0.4578], ["O", 0.9555, 0.6494, 0.4713], ["O", 0.6337, 0.6329, 0.989], ["O", 0.0307, 0.9644, 0.9094], ["P", 0.3562, 0.5294, 0.9214], ["O", 0.4454, 0.9884, 0.417]]}, "definitions": "The barrier for holes is the channel's valence edge less the insulator's, and that for electrons is the insulator's conduction edge less the channel's. By our own rule, the glass's valence edge passes over one filled level for every 20 anions, which in oxides usually puts it 0.2 to 0.7 eV under the highest, and with nitrogen can put it further. Its conduction edge passes over up to as many empty levels that are spread over fewer than ten atoms.", "notes_on_the_results": {"why_null": "Most of this design's stacks have no gap, so charge can cross their interfaces and pin the line-up. The mean barriers are left null, as are those of each stack with no gap."}, "run_times": ["r²SCAN and HSE06 on the channel's crystal in our DFT code (8 atoms): 120 s on 16 vCPUs (Intel Xeon).", "melt, quench and vibrations of the glass with PET-MAD, 6 runs (114 atoms): 2,326 to 2,442 s each on 4 vCPUs (AMD EPYC).", "r²SCAN relaxation of the glass in our DFT code, 5 runs (114 atoms): 423 to 877 s each on 16 vCPUs (AMD EPYC, Intel Xeon).", "levels of the glass in our DFT code, once with HSE06 and twice with dielectric-dependent PBE0, 5 runs (114 atoms): 280 to 1,039 s each on 16 vCPUs (AMD EPYC, Intel Xeon).", "r²SCAN relaxation of the glass in our DFT code, with no result: 3,830 s on 16 vCPUs (AMD EPYC).", "melt and quench of the insulator on the channel with PET-MAD, 10 runs (228 atoms): 974 to 1,493 s each on 16 vCPUs (AMD EPYC).", "r²SCAN relaxation of the stack in our DFT code, 10 runs (228 atoms): 219 to 529 s each on 16 vCPUs (Intel Xeon)."]}